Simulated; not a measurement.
{"formula": "Rb2KPuCl6", "space_group": "P2_1/c", "property": "magnetic ordering temperature, exchange couplings and magnons", "method": {"name": "r²SCAN+U (U = 1 eV on Pu) fit to collinear orders' energies, with a classical Monte Carlo", "program": "The DFT code and UppASD 6.0.2", "known_error": "Our tests had too few crystals with such spins to give its error."}, "notes": ["These values belong to the calculated collinear order, which may well not be the real one, and another order would have others.", "The couplings are from the energies of collinear orders, with the relaxed crystal held. 13 runs were made, in cells of up to 40 atoms. The k-meshes have 8 to 18 points.", "The remaining notes are on the crystal's structure and ground state.", "With spin–orbit coupling a gap in r²SCAN+U is usually too narrow, so it needn't be nearer the real one than the gap without.", "r²SCAN+U can choose the wrong magnetic order, or give one to a crystal that really has none."], "caution": "The crystal's structure or ground state is in some doubt; see the notes after the results.", "values": {"curie_temperature_K": null}, "structure": {"cell": {"a": 7.639, "b": 8.119, "c": 13.222, "beta": 124.1}, "sites": [["Rb", "4e", 0.2209, 0.0719, 0.7471], ["K", "2a", 0, 0, 0], ["Pu", "2d", 0.5, 0, 0.5], ["Cl", "4e", 0.1565, 0.1844, 0.4467], ["Cl", "4e", 0.2611, 0.7202, 0.4373], ["Cl", "4e", 0.3785, 0.0437, 0.2651]], "relaxed_in": "r²SCAN+U (U = 1 eV on Pu)", "starting_structure": "a calculated one from the Alexandria database"}, "ground_state": {"method": "r²SCAN+U", "program": "dft", "energy_above_hull_meV_per_atom": 15, "magnetic_order": "ferromagnetic", "kind_of_order_is_decided_in_this_method": false}, "notes_on_the_results": {"notes": ["Because of the f moments of Pu, none of the figures below is given as a value.", "They are fitted to E = −Σ J e·e over pairs of unit vectors, so a positive J favours parallel spins. There are 4 couplings, out to 8.1 Å, which take in those of longer bonds. Of the couplings, 1 is too small to tell from none, and taken as none. The fit misses the energies by 0.00 meV per spin, where those energies span 0.03 meV per spin. The spins are Pu 5.0 μB, by the orders' net moments. Spin–orbit coupling is left out, and the functional describes the f moments of Pu badly, so what follows may be far from the truth.", "No coupling reaches 0.01 meV, so its spins are as good as free, and there are no values.", "The remaining notes are on the crystal's structure and ground state.", "The ground state's moments on plutonium are the spins alone, without the orbital moments that spin–orbit coupling brings. The real moments on plutonium, and their order, may be quite different, or they may vanish.", "The magnetic order is undecided, since the lowest states are too close to rank with confidence. The spins lie 7.6 Å or more apart and hardly couple, so they would be paramagnetic at all but the lowest temperatures."]}, "run_times": {"this_property": ["r²SCAN+U single point, 13 runs (spin-polarised): from 22 s (20 atoms, 18 k-points) to 3.5 min (40 atoms, 12 k-points) on 16 vCPUs, summing to 20 min."]}}